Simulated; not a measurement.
{"formula": "La2ZrRh4Sb3", "space_group": "P-4m2", "property": "orbital make-up of the electronic states", "method": {"name": "r²SCAN, with Löwdin's projections of the states", "program": "our DFT code", "known_error": "In our tests on 61 crystals, our DFT code and VASP agreed within 0.05 eV on a centre and 1 point on a share nine times in ten, but another choice of orbitals often changes a share by 10 to 60% of itself, and typically moves a centre by 0.1 eV, or by 0.3 for an early metal's d and 0.7 for a metal's p."}, "notes": ["Our DFT code projects the states on free atoms' orbitals, made orthogonal by Löwdin's method, and our own script averages over energy, so counts and shares are approximate.", "A shell's centre is the mean energy of the middle 80% of its filled states, over all its element's atoms, and its marks are the means around their 10% and 90% points. Its count includes its share of the bonds, so a formally empty shell has one too.", "Energies are from the Fermi level, and states are counted down to −12 eV, or −17 for La 5d, Zr 4d, Sb 5s and Sb 5p. A shell may have gaps between its marks, so its centre is a mean and needn't be a level. Weight in a distant band can pull a mark far out, and the centre too.", "Densities of states are of both spins, and are converged to about 5%, except beside narrow peaks and in dips. Those at the Fermi level are averaged over about 0.1 eV, so beside a steep edge they take in its tail.", "The rest of the states lies in shells that aren't named, such as most elements' outer s, or in no orbital, as between the atoms. Most metals' empty p shells aren't projected on, so their neighbours' counts and shares take in part of that weight.", "The d shell of La is wide enough to take in part of the neighbours' states, so its weight in the filled states and at the Fermi level can be too high.", "The f shell of La is empty in the free atom, so its count is mixed in from other states, and its weight in the filled states and at the Fermi level depends much on the projection.", "These states are calculated without spin–orbit coupling, which would split Sb 5p."], "caution": "The crystal's structure or ground state is in some doubt; see the notes after the results.", "structure": {"cell": {"a": 4.418, "c": 11.117}, "sites": [["La", "2g", 0, 0.5, 0.2613], ["Zr", "1a", 0, 0, 0], ["Rh", "1c", 0.5, 0.5, 0.5], ["Rh", "1d", 0, 0, 0.5], ["Rh", "2g", 0, 0.5, 0.8648], ["Sb", "1b", 0.5, 0.5, 0], ["Sb", "2g", 0, 0.5, 0.6313]], "relaxed_in": "r²SCAN", "starting_structure": "a calculated one from the Alexandria database"}, "values": {"filled_shells": {"La 5d": {"electrons_per_atom": 2.1, "centre_eV": -2.35, "lower_mark_eV": null, "upper_mark_eV": -0.3}, "La 4f": {"electrons_per_atom": 0.2, "centre_eV": -1.8, "lower_mark_eV": -4.5, "upper_mark_eV": -0.2}, "Zr 4d": {"electrons_per_atom": 3.0, "centre_eV": -2.43, "lower_mark_eV": -5.2, "upper_mark_eV": -0.3}, "Rh 4d": {"electrons_per_atom": 8.4, "centre_eV": -2.7, "lower_mark_eV": -4.5, "upper_mark_eV": -1.2}, "Sb 5s": {"electrons_per_atom": 1.5, "centre_eV": -10.29, "lower_mark_eV": -10.7, "upper_mark_eV": -7.0}, "Sb 5p": {"electrons_per_atom": 3.4, "centre_eV": -3.78, "lower_mark_eV": -5.3, "upper_mark_eV": -0.9}}, "states_at_the_fermi_level_per_eV_per_atom": 0.73, "mean_states_per_eV_per_atom_in_ranges_from_the_fermi_level": {"−1.5 to 0 eV": 0.65, "−0.3 to 0 eV": 0.69, "0 to 0.3 eV": 0.67, "0 to 1.5 eV": 0.53}, "shares_at_the_fermi_level_percent": {"Rh 4d": 34, "La 5d": 21, "Zr 4d": 17, "Sb 5p": 15, "La 4f": 3, "Sb 5s": 1, "the rest": 9}, "states_at_the_fermi_level_per_eV_per_atom_of_its_element": {"La 5d": 0.78, "La 4f": 0.1, "Zr 4d": 1.24, "Rh 4d": 0.61, "Sb 5s": 0.035, "Sb 5p": 0.37}}, "ground_state": {"method": "r²SCAN", "program": "our DFT code", "energy_above_hull_meV_per_atom": 81, "magnetic_order": "antiferromagnetic", "kind_of_order_is_decided_in_this_method": false}, "notes_on_the_results": {"notes": ["Part of La 5d lies far down, among the s bands, which pull its lower mark down to −6.8 eV, so that isn't given as a value.", "Within 1.5 eV of the Fermi level the density of states, per eV and atom and averaged over about 0.1 eV, is highest (0.97) at the upper end of that range. Within 1.5 eV of the Fermi level it is lowest (0.28) at +0.90 eV.", "The remaining notes are on the crystal's structure and ground state.", "The magnetic order is undecided, since the lowest states are too close to rank with confidence. DFT often gives a metal weak moments that the real one lacks, so this one's may not be real."]}, "run_times": {"this_property": ["Our DFT code, r²SCAN single point with density of states (20 atoms, 192 k-points, 675-point k-mesh for the density of states, spin-polarised): 3.2 min on 16 vCPUs (Intel Xeon)."]}}